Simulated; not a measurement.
{"formula": "BaCuB2O5", "space_group": "C2", "property": "band gap", "method": {"name": "HSE06, without phonons or spin–orbit coupling", "program": "dft", "known_error": "In our tests on nine magnetic oxides of copper, HSE06's gap was always wider than the measured one, by 1.4 eV on average."}, "notes": ["The least direct gap is taken within one spin.", "HSE06's band edges were sought on its k-mesh, at points where the ground state's bands lie at or near their edges, and where its own levels pointed to a narrower gap. So a place that symmetry doesn't fix is usually taken from those bands, and is only rough.", "Excitations within a partly filled d shell can absorb light far below this gap.", "Coordinates of k are in the reciprocal axes of the conventional cell.", "The remaining notes are on the crystal's structure and ground state.", "r²SCAN can choose the wrong magnetic order, or give one to a crystal that really has none."], "caution": "The crystal's structure or ground state is in some doubt; see the notes after the results.", "values": {"band_gap_eV": 3.88, "gap_type": "between opposite spins", "valence_top_at": "zone-boundary point k = (0, 1, 0)", "conduction_bottom_at": "near k = (0.26, 0, 0.11)", "least_direct_gap_eV": 4.27, "least_direct_gap_at": "Γ", "sizes_of_the_largest_moments_within_atomic_spheres_μB": {"Cu": 0.75}}, "structure": {"cell": {"a": 6.47, "b": 9.159, "c": 4.02, "beta": 96.25}, "sites": [["Ba", "2a", 0, 0, 0], ["Cu", "2b", 0, 0.5893, 0.5], ["B", "4c", 0.1795, 0.3043, 0.405], ["O", "2b", 0, 0.2343, 0.5], ["O", "4c", 0.1867, 0.7243, 0.7559], ["O", "4c", 0.2157, 0.4482, 0.4708]], "relaxed_in": "r²SCAN", "starting_structure": "a measured one from the Crystallography Open Database"}, "ground_state": {"method": "r²SCAN", "program": "dft", "energy_above_hull_meV_per_atom": 17, "band_gap_eV": 1.59, "magnetic_order": "ferromagnetic", "kind_of_order_is_decided_in_this_method": false}, "notes_on_the_results": {"notes": ["The valence top is in the majority spin, and the conduction bottom in the other.", "The remaining notes are on the crystal's structure and ground state.", "The magnetic order is undecided, since the lowest states are too close to rank with confidence.", "The gap depends on the order: in r²SCAN and on the same k-points, another state, with opposed spins and no net moment, has a gap that is 0.06 eV wider."]}, "run_times": {"this_property": ["HSE06 single point with band energies (9 atoms, 75 k-points, bands at 3 k-points, spin-polarised): 2.0 min on 16 vCPUs (Intel Xeon)."]}}